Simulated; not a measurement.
{"formula": "Sr3Cd8Ge4", "space_group": "I4/mmm", "property": "surface energy and work function", "of": {"face": "(1 0 1)", "termination": "half a plane of Sr, with Cd at 0.37 Å and Cd at 0.58 Å beneath it as cut"}, "method": {"name": "r²SCAN on a slab", "program": "dft", "known_error": "In our r²SCAN tests, work functions were 0.2 eV too low on average and up to 0.7 (37 faces of 16 crystals), and five elements' mean surface energies within 21% of measurement; compounds' are untested."}, "notes": ["The surface stress is rough: in our test on one face of a metal, it went from 0.8 to 1.9 N/m with the mesh and the thickness.", "The cut leaves half of one plane on each side, and a face that ends in a whole plane can have very different values.", "The cut breaks 14.7 Sr–Cd (3.51 to 3.92 Å), 9.8 Cd–Cd (2.86 to 3.19 Å), 9.8 Sr–Ge (3.41 to 3.43 Å) and 4.9 Cd–Ge (2.80 to 2.81 Å) bonds per nm², for the two new faces together.", "The slab is bare and stoichiometric. A learned potential (PET-OMat) chose its cut and starting positions, from which r²SCAN relaxed it. A reconstruction may have been missed, and no other thickness was tried."], "structure": {"cell": {"a": 4.516, "c": 35.941}, "sites": [["Sr", "2a", 0, 0, 0], ["Sr", "4e", 0, 0, 0.3291], ["Cd", "4d", 0, 0.5, 0.25], ["Cd", "4e", 0, 0, 0.1303], ["Cd", "8g", 0, 0.5, 0.0816], ["Ge", "4e", 0, 0, 0.2039], ["Ge", "4e", 0, 0, 0.4651]], "relaxed_in": "r²SCAN", "starting_structure": "a calculated one from the Open Quantum Materials Database", "slab": {"atoms": 90, "thickness_A": 13.4, "surface_cell": {"a": 9.03, "b": 18.25, "gamma": 97.1}}}, "values": {"surface_energy_J_per_m2": 0.81, "work_function_eV": 3.38, "tensile_surface_stress_averaged_over_directions_N_per_m": 0.6, "outer_atoms_move_out_from_slab_middle_A": {"Sr": -0.39}}, "ground_state": {"method": "r²SCAN", "program": "dft", "energy_above_hull_meV_per_atom": 0, "magnetic_order": "none"}, "notes_on_the_results": {"notes": ["Another cut of this face gives 0.83 J/m², as the mean of its two sides."]}, "run_times": {"this_property": ["The learned potential PET-OMat, first guess at the structure, which DFT may not use (15 atoms): 10 s on 4 vCPUs (AMD EPYC).", "The learned potential PET-OMat, screening and relaxations of candidate slabs, 3 runs (at most 112 atoms): from 57 s (1 face) to 4.9 min (13 faces) on 16 vCPUs (AMD EPYC), summing to 7.5 min.", "r²SCAN relaxation in a fixed cell, 5 runs (cell with vacuum): from 15 s (15 atoms, 64 k-points, 4 steps) to 3.2 min (90 atoms, 8 k-points, 5 steps) on 16 vCPUs (AMD EPYC), summing to 8.8 min.", "r²SCAN single point, 9 runs: from 34 s (15 atoms, 576 k-points) to 3.7 min (15 atoms, 621 k-points) on 16 vCPUs, summing to 18 min.", "r²SCAN single point (15 atoms, 144 k-points, cell with vacuum): 43 s on 4 vCPUs (AMD EPYC).", "Together these used 9.3 vCPU-hours.", "These runs were for 5 cuts of its faces together."]}}